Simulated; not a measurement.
{"formula": "AuF3", "space_group": "P6_122", "property": "lattice thermal conductivity", "of": {"temperature_K": 300}, "method": {"name": "the phonons' Boltzmann equation by relaxation times, with three-phonon and isotope scattering, and wave-like tunnelling between branches, on forces from r²SCAN+rVV10", "program": "The DFT code and phono3py 4.13, with our own scripts for the force constants", "known_error": "In our tests near 300 K, some in PBEsol, crystals that were too anharmonic for this method or had imaginary modes came out at 0.3 to 4 times the measured value."}, "notes": ["An element's sites are numbered in the order in which the structure lists them.", "The values leave out spin–orbit coupling.", "The remaining notes are on the crystal's structure and ground state.", "In our tests on compounds of Rh, Ir, Pd, Pt or Au with oxygen or a halogen, the gap in r²SCAN+rVV10 was typically 30 to 50% narrower than HSE06's, which may itself be too wide.", "With spin–orbit coupling a gap in r²SCAN+rVV10 is usually too narrow, so it needn't be nearer the real one than the gap without."], "caution": "Some of these results are doubtful; see the notes after them.", "structure": {"cell": {"a": 4.981, "c": 16.574}, "sites": [["Au", "6b", 0.235, 0.47, 0.25], ["F", "6a", 0.1426, 0, 0], ["F", "12c", 0.2214, 0.5414, 0.6623]], "relaxed_in": "r²SCAN+rVV10", "starting_structure": "a calculated one from the Materials Project"}, "values": {"conductivity_W_per_m_K": null}, "ground_state": {"method": "r²SCAN+rVV10", "program": "dft", "energy_above_hull_meV_per_atom": 0, "magnetic_order": "none"}, "notes_on_the_results": {"notes": ["The conductivity isn't settled, since the fitted force constants give imaginary phonons, among them one of 9i cm⁻¹ at Γ, moving the atoms mostly perpendicular to c, with 61% of its kinetic energy on Au and 39% on F (24% on F2 and 15% on F1), which may be the fit's error or a real instability.", "With the imaginary modes simply left out, phono3py gives 0.99 W/(m K) at 300 K, as a mean over directions, with principal values from 0.63 to 1.7. That is by relaxation times and tunnelling, and without four-phonon scattering. It may be far off, and counts as no value. In our test in DFT, five real crystals with modes of up to 110i cm⁻¹ came out at 0.3 to 1.9 times their measured conductivities.", "Its harmonic spectrum, by frozen waves, leaves it unsettled whether any mode is imaginary. The lowest came out at 7i cm⁻¹ at Γ."]}, "run_times": {"this_property": ["Drawing of randomly displaced supercells: 2 s on 4 vCPUs (AMD EPYC).", "r²SCAN+rVV10 single point, 62 runs: from 7 s (72 atoms, 3 k-points) to 42 s (120 atoms, 3 k-points) on 16 vCPUs, summing to 16 min.", "r²SCAN DFPT permittivity and Born charges with their ground state (24 atoms, 72 k-points, further k-points of its own for the field's response): 30 s on 16 vCPUs (AMD EPYC).", "phono3py, harmonic phonons, after a fit of force constants to given forces (24 atoms, 243 q-points): 70 s on 16 vCPUs (AMD EPYC).", "phono3py, phonon Boltzmann transport by relaxation times with three-phonon scattering, after a fit of force constants to given forces (24 atoms, 243 q-points): 1.8 min on 16 vCPUs (AMD EPYC).", "Together these used 5.3 vCPU-hours."]}}